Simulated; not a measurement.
{"formula": "SrRhRuO6", "space_group": "P312", "property": "orbital make-up of the electronic states", "method": {"name": "r²SCAN, with Löwdin's projections of the states", "program": "our DFT code", "known_error": "In our tests on 61 crystals, our DFT code and VASP agreed within 0.05 eV on a centre and 1 point on a share nine times in ten, but another choice of orbitals often changes a share by 10 to 60% of itself, and typically moves a centre by 0.1 eV, or by 0.3 for an early metal's d and 0.7 for a metal's p."}, "notes": ["Our DFT code projects the states on free atoms' orbitals, made orthogonal by Löwdin's method, and our own script averages over energy, so counts and shares are approximate.", "A shell's centre is the mean energy of the middle 80% of its filled states, over all its element's atoms, and its marks are the means around their 10% and 90% points. Its count includes its share of the bonds, so a formally empty shell has one too.", "What a shell has below the lowest energy that is counted, as in the 2s bands of N, O and F, is left out, so its count can be short.", "Energies are from the valence-band top, and states are counted down to −12 eV. A shell may have gaps between its marks, so its centre is a mean and needn't be a level. Weight in a distant band can pull a mark far out, and the centre too.", "The shares of the highest filled and the lowest empty state are means over any states that are degenerate with them. Those within 0.3 eV can differ, since a flatter band nearby can outweigh that state.", "The rest of the states lies in shells that aren't named, such as most elements' outer s, or in no orbital, as between the atoms. Most metals' empty p shells aren't projected on, so their neighbours' counts and shares take in part of that weight.", "The empty d shell of Sr is projected on for the shares, and not for the counts.", "The d shell of Sr is wide enough to take in part of the neighbours' states, so its weight in the filled states can be too high.", "The remaining notes are on the crystal's structure and ground state.", "The ground state leaves out spin–orbit coupling, which is strong on Rh and Ru, and can change or remove the moments, and with them the order and any gap.", "r²SCAN can choose the wrong magnetic order, or give one to a crystal that really has none."], "caution": "The crystal's structure or ground state is in some doubt; see the notes after the results.", "structure": {"cell": {"a": 5.214, "c": 5.233}, "sites": [["Sr", "1a", 0, 0, 0], ["Rh", "1d", "1/3", "2/3", 0.5], ["Ru", "1f", "2/3", "1/3", 0.5], ["O", "6l", 0.3868, 0.0049, 0.2975]], "relaxed_in": "r²SCAN", "starting_structure": "a calculated one from the Alexandria database"}, "values": {"filled_shells": {"Rh 4d": {"electrons_per_atom": 6.8, "centre_eV": -3.84, "lower_mark_eV": -6.7, "upper_mark_eV": -0.5}, "Ru 4d": {"electrons_per_atom": 5.5, "centre_eV": -4.68, "lower_mark_eV": -6.8, "upper_mark_eV": -0.7}, "O 2p": {"electrons_per_atom": 4.8, "centre_eV": -3.58, "lower_mark_eV": -6.4, "upper_mark_eV": -1.2}}, "shares_within_0.3_eV_of_the_valence_band_top_percent": {"O 2p": 49, "Rh 4d": 32, "Ru 4d": 15, "Sr 4d": 2, "the rest": 2}, "shares_within_0.3_eV_of_the_conduction_band_bottom_percent": {"O 2p": 46, "Rh 4d": 38, "Ru 4d": 11, "Sr 4d": 2, "the rest": 3}, "shares_of_the_highest_filled_state_percent": {"O 2p": 58, "Ru 4d": 37, "Rh 4d": 2, "Sr 4d": 1, "the rest": 2}, "shares_of_the_lowest_empty_state_percent": {"Rh 4d": 50, "O 2p": 42, "Ru 4d": 5, "Sr 4d": 2, "the rest": 2}}, "ground_state": {"method": "r²SCAN", "program": "our DFT code", "energy_above_hull_meV_per_atom": 28, "magnetic_order": "antiferromagnetic"}, "notes_on_the_results": {"notes": ["The remaining notes are on the crystal's structure and ground state.", "Without a U, the gap in r²SCAN of a compound with moments on an open d shell can be several times too narrow."]}, "run_times": {"this_property": ["Our DFT code, r²SCAN single point with density of states, 2 runs (18 atoms, 147 k-points, 864-point k-mesh for the density of states, spin-polarised): 40 to 41 s each on 16 vCPUs (AMD EPYC).", "Of these, the runs added for the analysis of the shells (methods run: r²SCAN) used 11 vCPU-minutes.", "Of these, the runs added for the analysis of the band edges (methods run: r²SCAN) used 11 vCPU-minutes.", "A calculation may also rest on runs that weren't added for it."]}}